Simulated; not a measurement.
{"formula": "CdIn4P4S", "space_group": "R3m", "property": "lattice thermal conductivity", "of": {"temperature_K": 300}, "method": {"name": "the phonons' Boltzmann equation with three-phonon, four-phonon and isotope scattering, and wave-like tunnelling between branches, on forces from r²SCAN+rVV10", "program": "The DFT code, phono3py 4.13 and FourPhonon 1.3, with our own scripts for the force constants", "known_error": "In our test of r²SCAN near 300 K on 44 crystals that are bonded in three dimensions, it lay typically 13% above single crystals' measured values and 50% above polycrystals', and one in ten was off by a factor of 2."}, "notes": ["The crystal is taken as perfectly ordered, and any mixing of its elements on one kind of site, as in a solid solution, would usually lower the conductivity, and greatly if their masses differ widely.", "The conductivity is a mean over directions, for the perfect lattice as it is at 0 K, whether or not that survives to this temperature.", "The force constants were fitted to the forces in 142 randomly displaced supercells, with Born charges found by perturbation theory with r²SCAN.", "The strongest bonds set the cubic forces' share, which says little of a loosely held atom.", "The carriers' medians are weighted by the heat that each mode carries, and that of the free path needn't be the product of the other two. These medians follow whichever modes still carry the heat, so more scattering can raise them.", "Branches are counted from the lowest at each wavevector.", "The phonons' mesh has 867 wavevectors, and a listed mode's share of the heat is that of all its equivalent wavevectors together. The modes nearest Γ also stand for the longer waves that the mesh misses, so their shares, and those of the lowest frequencies, depend on the mesh. The four-phonon rates are sampled at random, so the lifetime and share of a mode that is scattered mostly that way can be far off.", "The grains' walls are taken to scatter every phonon. The values by axis within one grain have the bulk crystal's tunnelling.", "An element's sites are numbered in the order in which the structure lists them.", "Wavevectors q are in the reciprocal axes of the conventional cell."], "caution": "The crystal's structure or ground state is in some doubt; see the notes after the results.", "structure": {"cell": {"a": 4.156, "c": 50.997}, "sites": [["Cd", "3a", 0, 0, 0], ["In", "3a", 0, 0, 0.1988], ["In", "3a", 0, 0, 0.3988], ["In", "3a", 0, 0, 0.5985], ["In", "3a", 0, 0, 0.7988], ["P", "3a", 0, 0, 0.0491], ["P", "3a", 0, 0, 0.2492], ["P", "3a", 0, 0, 0.4491], ["P", "3a", 0, 0, 0.8491], ["S", "3a", 0, 0, 0.6475]], "relaxed_in": "r²SCAN+rVV10", "starting_structure": "a calculated one, made by putting other elements into a structure from the Materials Project or the Crystallography Open Database and relaxing it with the learned potential PET-OMat"}, "values": {"conductivity_W_per_m_K": 20, "conductivity_by_axis_W_per_m_K": {"a": 23, "b": 23, "c": 15}, "isotopically_pure_conductivity_W_per_m_K": 21, "conductivity_in_100_nm_grains_W_per_m_K": 8.0, "conductivity_by_axis_within_one_100_nm_grain_W_per_m_K": {"a": 9.8, "b": 9.8, "c": 4.4}, "frequency_below_which_heat_is_carried_in_100_nm_grains_cm-1": {"50%": 66, "90%": 122}, "percent_of_heat_by_the_lowest_three_branches_in_100_nm_grains": 27, "lattice_thermal_diffusivity_mm2_per_s": 14, "isochoric_heat_capacity_MJ_per_m3_K": 1.48, "heat_carriers": {"median_free_path_nm": 180, "median_speed_km_per_s": 2.2, "median_lifetime_ps": 86, "percent_of_heat_capacity_that_carries_half_the_heat": 1.8}, "frequency_below_which_heat_is_carried_cm-1": {"50%": 48, "90%": 90}, "percent_of_heat_by_frequency_cm-1": {"0 to 20": 10, "20 to 40": 29, "40 to 60": 25, "60 to 80": 20, "80 to 100": 8, "100 to 120": 3, "over 120": 5}, "percent_of_heat_by_branch": {"1": 15, "2": 17, "3": 11, "4": 6, "5": 11, "6": 3, "7 to 30": 36}, "modes_that_carry_the_most_heat": [{"branch": 3, "at": "q = (1/17, 0, 0)", "equivalent_wavevectors": 6, "frequency_cm-1": 27, "speed_km_per_s": 4.8, "lifetime_ps": 200, "percent_of_heat": 4.3}, {"branch": 2, "at": "q = (1/17, 0, 0)", "equivalent_wavevectors": 6, "frequency_cm-1": 14, "speed_km_per_s": 2.6, "lifetime_ps": 620, "percent_of_heat": 3.7}, {"branch": 1, "at": "q = (1/17, 0, 0)", "equivalent_wavevectors": 6, "frequency_cm-1": 12, "speed_km_per_s": 2.4, "lifetime_ps": 510, "percent_of_heat": 2.7}, {"branch": 5, "at": "q = (1/17, 0, 1)", "equivalent_wavevectors": 6, "frequency_cm-1": 38, "speed_km_per_s": 4.4, "lifetime_ps": 140, "percent_of_heat": 2.6}, {"branch": 5, "at": "q = (0, 0, 1)", "equivalent_wavevectors": 2, "frequency_cm-1": 34, "speed_km_per_s": 5.0, "lifetime_ps": 220, "percent_of_heat": 2.4}, {"branch": 5, "at": "q = (0, 1/17, 1)", "equivalent_wavevectors": 6, "frequency_cm-1": 40, "speed_km_per_s": 4.4, "lifetime_ps": 92, "percent_of_heat": 1.7}, {"branch": 1, "at": "q = (1/17, 0, 1)", "equivalent_wavevectors": 6, "frequency_cm-1": 22, "speed_km_per_s": 2.4, "lifetime_ps": 290, "percent_of_heat": 1.6}, {"branch": 1, "at": "q = (1/17, 1/17, 1)", "equivalent_wavevectors": 12, "frequency_cm-1": 27, "speed_km_per_s": 2.4, "lifetime_ps": 180, "percent_of_heat": 1.5}], "heat_capacity_weighted_anharmonic_linewidth_percent_of_frequency": 0.44, "cubic_forces_at_classical_thermal_displacements_percent_of_harmonic": 18, "four_phonon_percent_of_heat_carrying_phonons_scattering": 25, "tunnelling_percent_of_conductivity": 0}, "ground_state": {"method": "r²SCAN+rVV10", "program": "dft", "energy_above_hull_meV_per_atom": 8, "magnetic_order": "none"}, "notes_on_the_results": {"notes": ["The conductivity would be 41% higher without four-phonon scattering, and 1% lower in the relaxation-time approximation.", "Our own correction for the longest sound waves, which phono3py's mesh samples poorly, gives 10% of the conductivity.", "By the fitted force constants, the lowest optical mode at Γ is 35 cm⁻¹, moving the atoms mostly perpendicular to c, with 55% of its kinetic energy on In (21% on In4 and 18% on In2), 26% on Cd and 13% on P; and the lowest mode of the waves that double the cell, at q = (0, 0, 3/2), is 20 cm⁻¹, moving the atoms mostly perpendicular to c, with 79% of its kinetic energy on In (27% on In1 and 25% on In4) and 21% on P. Under 40 cm⁻¹ the fit can be off by tens of cm⁻¹, and can hide a weak instability.", "A separate calculation of its harmonic spectrum, by frozen waves, found no imaginary mode at its own wavevectors.", "The remaining notes are on the crystal's structure and ground state.", "At its size, the gap in r²SCAN+rVV10 is typically 20 to 40% too narrow, by our tests, and can be under half the real one."]}, "run_times": {"this_property": ["Drawing of randomly displaced supercells: 1 s on 4 vCPUs (AMD EPYC).", "r²SCAN+rVV10 single point, 142 runs: from 6 s (30 atoms, 8 k-points) to 33 s (50 atoms, 24 k-points) on 16 vCPUs, summing to 24 min.", "r²SCAN+rVV10 single point, 4 runs (40 atoms, 4 k-points): 13 to 16 s each on 4 vCPUs (AMD EPYC), summing to 60 s.", "r²SCAN DFPT permittivity and Born charges with their ground state (10 atoms, 121 k-points, 400-point k-mesh for the density and further k-points of its own for the field's response): 3.0 min on 16 vCPUs (AMD EPYC).", "phono3py and FourPhonon, phonon Boltzmann transport with three-phonon scattering and randomly sampled four-phonon processes, after a fit of force constants to given forces (10 atoms, 867 three-phonon q-points): 3.0 min on 16 vCPUs (AMD EPYC).", "Together these used 8.2 vCPU-hours."]}}